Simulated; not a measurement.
{"formula": "HgV4O10", "space_group": "C2/m", "property": "magnetic ground state among collinear orders", "method": {"name": "r²SCAN+U (U = 1 eV on V)", "program": "dft", "known_error": "On oxides and halides with a U in our tests, it told rightly whether a magnet has a net moment or is an antiferromagnet in 158 of 184, missed measured ordered moments by 0.3 μB on average, and gave an order to 10 of 11 that really have none. Its competing phases and elements may have used any of our builds. Put on one zero, their energies agreed within 0.13 meV per atom in nine of ten, but about one magnetic run in fifty ended in another state."}, "notes": ["The moments are spins alone, and a site's is that within a sphere whose radius is about 0.4 of its atom's shortest bond.", "A label such as V1 counts that element's sites, in the structure's order.", "The values with spin–orbit coupling rest on a further run, with no atom moved and the spins started along c. All the others leave it out.", "The polarisation is averaged over about 0.1 eV.", "A U can give moments to a compound with one d electron that really has none, as it does the metal SrVO₃, and VO₂, whose ions really pair."], "caution": "Some of these results are doubtful; see the notes after them.", "values": {"magnetic_order": "ferromagnetic", "kind_of_order_is_decided_in_this_method": false, "net_moment_μB_per_formula_unit": 1.0, "magnetisation_T": 0.06, "site_moments_μB": {"V1": 0.05, "V2": 0.4, "V3": 0.31, "V4": 0.14, "O4": -0.05, "O5": -0.05, "O6": -0.08, "O7": -0.06, "O8": -0.06}, "spin_polarisation_at_fermi_level_percent": 100, "whole_band_gap_of_the_insulating_spin_eV": 2.39, "with_spin_orbit": {"sizes_of_spin_moments_μB": {"V": {"from": 0.04, "to": 0.39}}, "net_spin_moment_μB_per_formula_unit": 1.0}, "without_it_on_the_same_k_points": {"sizes_of_spin_moments_μB": {"V": {"from": 0.04, "to": 0.39}}, "net_spin_moment_μB_per_formula_unit": 1.0}, "list_of_orders": [{"order": "spins opposed in none of the V2–V3 pairs at 3.11 Å, none at 3.37 Å, none of the V2–V2 pairs at 3.61 Å and all of the V4–V4 pairs at 6.56 Å", "energy_meV_per_magnetic_atom": 0.0}, {"order": "parallel spins", "energy_meV_per_magnetic_atom": 0}, {"order": "spins opposed in all of the V2–V3 pairs at 3.11 Å, none at 3.37 Å, none of the V2–V2 pairs at 3.61 Å and all of the V4–V4 pairs at 6.56 Å", "energy_meV_per_magnetic_atom": 1.0}]}, "structure": {"cell": {"a": 22.547, "b": 3.608, "c": 9.617, "beta": 92.05}, "sites": [["Hg", "4i", 0.0182, 0, 0.1262], ["V", "4i", 0.105, 0, 0.441], ["V", "4i", 0.2428, 0, 0.2693], ["V", "4i", 0.3124, 0, 0.9646], ["V", "4i", 0.3789, 0, 0.3007], ["O", "4i", 0.0433, 0, 0.3411], ["O", "4i", 0.1265, 0, 0.6456], ["O", "4i", 0.1619, 0, 0.3385], ["O", "4i", 0.2103, 0, 0.04], ["O", "4i", 0.2701, 0, 0.7808], ["O", "4i", 0.2808, 0, 0.4115], ["O", "4i", 0.3199, 0, 0.1672], ["O", "4i", 0.3805, 0, 0.926], ["O", "4i", 0.4002, 0, 0.5006], ["O", "4i", 0.4381, 0, 0.215]], "relaxed_in": "r²SCAN+U (U = 1 eV on V)", "starting_structure": "a calculated one from the Materials Project"}, "ground_state": {"method": "r²SCAN+U", "program": "dft", "energy_above_hull_meV_per_atom": 3}, "notes_on_the_results": {"notes": ["By their coarse meshes of k-points, the list's energies can be several meV off.", "The magnetic order is undecided, since the lowest states are too close to rank with confidence. One of them has opposed spins and no net moment, and the values are for another. The pairs that O bridges at over 140° are V–O–V at 3.61 Å (146 to 148°).", "This is the lowest state found from 13 collinear starts. The list's distances and energies, per magnetic atom, are from rougher runs with fewer k-points, on the structure relaxed from parallel spins. The list leaves out further states, from +10.6 up. The atoms that count as magnetic here are half of the V.", "The electrons with a U may settle in several states, and this is the lowest that a search found in this cell.", "The ground state's Fermi level lies about 0.8 eV above a gap of about 0.7 eV, with 2 electrons between them for every 30 atoms. It is a half-metal, with its gap in the minority spin.", "The crystal comes out as a metal with its U, which suits insulators: a U favours moments, and an order of charges or orbitals that would open a gap can be missed."]}}